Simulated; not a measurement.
{"formula": "Na2AgP2O7", "space_group": "C2/c", "property": "lattice thermal conductivity", "of": {"temperature_K": 300}, "method": {"name": "the phonons' Boltzmann equation with three-phonon, four-phonon and isotope scattering but none by spins, and wave-like tunnelling between branches, on forces from r²SCAN", "program": "The DFT code, phono3py 4.13 and FourPhonon 1.3, with our own scripts for the force constants", "known_error": "In our test of r²SCAN near 300 K on 7 crystals with such strongly damped phonons, it was typically a factor of 1.4 from the measured value, and mostly too low. None of those was a metal or a magnet, or held hydrogen."}, "notes": ["The crystal is taken as perfectly ordered, and any mixing of its elements on one kind of site, as in a solid solution, would usually lower the conductivity, and greatly if their masses differ widely.", "The conductivity is a mean over directions, for the perfect lattice as it is at 0 K, whether or not that survives to this temperature.", "The force constants were fitted to the forces in 70 randomly displaced supercells, with Born charges found by perturbation theory with PBEsol+U, on the crystal as relaxed in that, with a U of 5 eV on Ag.", "The forces are those of the antiferromagnetic state that was calculated, at 0 K. Heat that the spins carry is left out, and so is their scattering of phonons. That scattering would lower the lattice's part, above all where the spins are disordered. In our test at 300 K, MnF₂, MnO and MnTe, and NiO and Fe₂O₃ with a U, came out at 0.7 to 1.4 times their measured conductivities, but Cr₂O₃ at 3.4 times.", "The strongest bonds set the cubic forces' share, which says little of a loosely held atom.", "The carriers' medians are weighted by the heat that each mode carries, and that of the free path needn't be the product of the other two. These medians follow whichever modes still carry the heat, so more scattering can raise them.", "Branches are counted from the lowest at each wavevector.", "The phonons' mesh has 270 wavevectors, and a listed mode's share of the heat is that of all its equivalent wavevectors together. The modes nearest Γ also stand for the longer waves that the mesh misses, so their shares, and those of the lowest frequencies, depend on the mesh. The four-phonon rates are sampled at random, so the lifetime and share of a mode that is scattered mostly that way can be far off.", "Tunnelling between branches is in the conductivity, and is left out of the shares of the heat and of the medians.", "An element's sites are numbered in the order in which the structure lists them.", "The heat capacity and the diffusivity too are the vibrations' alone.", "Wavevectors q are in the reciprocal axes of the conventional cell.", "The remaining notes are on the crystal's structure and ground state.", "r²SCAN can choose the wrong magnetic order, or give one to a crystal that really has none."], "caution": "Some of these results are doubtful; see the notes after them.", "structure": {"cell": {"a": 14.613, "b": 5.889, "c": 8.192, "beta": 114.56}, "sites": [["Na", "8f", 0.2327, 0.1319, 0.3021], ["Ag", "4a", 0, 0, 0], ["P", "8f", 0.1085, 0.3543, 0.8491], ["O", "4e", 0, 0.5246, 0.25], ["O", "8f", 0.1096, 0.2425, 0.0188], ["O", "8f", 0.1181, 0.1783, 0.7178], ["O", "8f", 0.1874, 0.4652, 0.3945]], "relaxed_in": "r²SCAN", "starting_structure": "a calculated one from the Open Quantum Materials Database"}, "values": {"conductivity_W_per_m_K": 1.6, "conductivity_by_axis_W_per_m_K": {"a": 1.5, "b": 1.3, "c": 1.8}, "principal_conductivities_W_per_m_K": [1.3, 1.4, 2.0], "isotopically_pure_conductivity_W_per_m_K": 1.6, "conductivity_in_100_nm_grains_W_per_m_K": 1.3, "conductivity_by_axis_within_one_100_nm_grain_W_per_m_K": {"a": 1.3, "b": 1.1, "c": 1.5}, "frequency_below_which_heat_is_carried_in_100_nm_grains_cm-1": {"50%": 50, "90%": 198}, "percent_of_heat_by_the_lowest_three_branches_in_100_nm_grains": 55, "lattice_thermal_diffusivity_mm2_per_s": 0.74, "isochoric_heat_capacity_MJ_per_m3_K": 2.16, "heat_carriers": {"median_free_path_nm": 13, "median_speed_km_per_s": 2.2, "median_lifetime_ps": 5.3, "percent_of_heat_capacity_that_carries_half_the_heat": 0.68}, "frequency_below_which_heat_is_carried_cm-1": {"50%": 44, "90%": 182}, "percent_of_heat_by_frequency_cm-1": {"0 to 25": 15, "25 to 50": 44, "50 to 75": 11, "75 to 100": 10, "100 to 125": 4, "125 to 150": 4, "150 to 175": 2, "175 to 200": 3, "200 to 225": 2, "225 to 250": 1, "over 250": 4}, "percent_of_heat_by_branch": {"1": 29, "2": 17, "3": 17, "4": 6, "5": 4, "6": 3, "7 to 72": 23}, "modes_that_carry_the_most_heat": [{"branch": 1, "at": "q = (0, 0, 1/5)", "equivalent_wavevectors": 2, "frequency_cm-1": 22, "speed_km_per_s": 2.5, "lifetime_ps": 44, "percent_of_heat": 4.5}, {"branch": 3, "at": "q = (0, 1/9, 0)", "equivalent_wavevectors": 2, "frequency_cm-1": 27, "speed_km_per_s": 3.9, "lifetime_ps": 22, "percent_of_heat": 3.6}, {"branch": 1, "at": "q = (1/3, 1/9, −1/5)", "equivalent_wavevectors": 4, "frequency_cm-1": 24, "speed_km_per_s": 2.2, "lifetime_ps": 26, "percent_of_heat": 3.3}, {"branch": 3, "at": "q = (1/3, 0, 0)", "equivalent_wavevectors": 2, "frequency_cm-1": 41, "speed_km_per_s": 4.6, "lifetime_ps": 9.7, "percent_of_heat": 3.2}, {"branch": 1, "at": "q = (0, 1/9, 0)", "equivalent_wavevectors": 2, "frequency_cm-1": 16, "speed_km_per_s": 2.4, "lifetime_ps": 46, "percent_of_heat": 2.9}, {"branch": 1, "at": "q = (0, 1/9, 1/5)", "equivalent_wavevectors": 4, "frequency_cm-1": 25, "speed_km_per_s": 2.2, "lifetime_ps": 23, "percent_of_heat": 2.9}, {"branch": 1, "at": "q = (1/3, 0, −1/5)", "equivalent_wavevectors": 2, "frequency_cm-1": 25, "speed_km_per_s": 3.1, "lifetime_ps": 16, "percent_of_heat": 2.4}, {"branch": 2, "at": "q = (0, 1/9, 0)", "equivalent_wavevectors": 2, "frequency_cm-1": 20, "speed_km_per_s": 3.0, "lifetime_ps": 24, "percent_of_heat": 2.4}], "heat_capacity_weighted_anharmonic_linewidth_percent_of_frequency": 4.1, "cubic_forces_at_classical_thermal_displacements_percent_of_harmonic": 14, "four_phonon_percent_of_heat_carrying_phonons_scattering": 25, "tunnelling_percent_of_conductivity": 24}, "ground_state": {"method": "r²SCAN", "program": "dft", "energy_above_hull_meV_per_atom": 0, "magnetic_order": "antiferromagnetic"}, "notes_on_the_results": {"notes": ["The direction of the lowest principal value lies along b.", "The conductivity would be 30% higher without four-phonon scattering, and unchanged in the relaxation-time approximation.", "Our own correction for the longest sound waves, which phono3py's mesh samples poorly, gives 13% of the conductivity.", "The grains' walls are taken to scatter every phonon. The conductivity in grains includes 0.38 W/(m K) of tunnelling, which was calculated again with the walls' scattering added to the modes' widths. The values by axis within one grain include tunnelling.", "Tunnelling isn't calculated again for the mean values without four-phonon scattering and with one isotope of each element, but is held at 0.38 W/(m K).", "By the fitted force constants, the lowest optical mode at Γ is 64 cm⁻¹, with 74% of its kinetic energy on Ag and 18% on O; and the lowest mode of the waves that double the cell, at q = (1/2, 1/2, 0), is 40 cm⁻¹, with 73% of its kinetic energy on Ag and 23% on O (11% on O2). Under 40 cm⁻¹ the fit can be off by tens of cm⁻¹, and can hide a weak instability. A mode can be low because its atoms are heavy, so these shares needn't show which atom is held most loosely.", "At 300 K its phonons are strongly damped. Heat then also shifts their frequencies, which is left out, and can change the value by a third or more.", "A separate calculation of its harmonic spectrum, by frozen waves, found no imaginary mode at its own wavevectors.", "The remaining notes are on the crystal's structure and ground state.", "Without a U, the gap in r²SCAN of a compound with moments on an open d shell can be several times too narrow."]}, "run_times": {"this_property": ["Drawing of randomly displaced supercells: 2 s on 4 vCPUs (Intel Xeon).", "r²SCAN single point, 74 runs (spin-polarised): from 15 s (72 atoms, 6 k-points) to 2.1 min (120 atoms, 2×2×2 k-mesh) on 16 vCPUs (Intel Xeon), summing to 70 min.", "PBEsol+U single point, 4 runs (24 atoms, spin-polarised): from 8 s (36 k-points) to 49 s (192 k-points) on 16 vCPUs (Intel Xeon), summing to 95 s.", "PBEsol+U single point, 2 runs (24 atoms, 24 k-points, spin-polarised, light settings): 23 to 26 s each on 4 vCPUs (Intel Xeon).", "PBEsol+U search for the lowest filling of the orbitals, 2 runs (24 atoms, 12 k-points, spin-polarised, light settings): 21 to 27 s each on 4 vCPUs (Intel Xeon).", "PBEsol+U relaxation (24 atoms, 60 k-points, spin-polarised, 6 steps): 50 s on 16 vCPUs (Intel Xeon).", "PBEsol+U single point with band energies, 2 runs (24 atoms, 135 k-points, spin-polarised): 39 s (bands at 66 k-points) and 62 s (bands at 200 k-points) on 16 vCPUs (Intel Xeon).", "PBEsol+U DFPT permittivity and Born charges with their ground state (24 atoms, 72 k-points, further k-points of its own for the field's response, spin-polarised): 7.6 min on 16 vCPUs (Intel Xeon).", "phono3py and FourPhonon, phonon Boltzmann transport with three-phonon scattering and randomly sampled four-phonon processes, after a fit of force constants to given forces (24 atoms, 270 three-phonon q-points): 8.9 min on 16 vCPUs (AMD EPYC).", "Together these used 24 vCPU-hours."]}}